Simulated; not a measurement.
{"formula": "CuGaO2", "space_group": "R-3m", "property": "relaxed structure and ground state", "method": {"name": "revPBE", "program": "dft", "in_general": "The crystal is relaxed with density functional theory in a plane-wave PAW code, using revPBE, a GGA functional, with spin. DFT starts from a learned potential's guess (PET-MAD or PET-OMat) where that lies near the starting structure, and from the starting structure too where the guess goes far. A few collinear magnetic orders are tried wherever a moment survives, and the relaxation keeps the starting symmetry unless such an order lowers it. All this is at 0 K, for perfectly ordered crystals, without zero-point energy, spin–orbit coupling, a Hubbard U or long-range dispersion forces."}, "structure": {"cell": {"a": 3.041, "c": 17.425}, "sites": [["Cu", "3a", 0, 0, 0], ["Ga", "3b", 0, 0, 0.5], ["O", "6c", 0, 0, 0.1081]], "relaxed_in": "revPBE", "starting_structure": "a calculated one from the Materials Project", "before_relaxation": {"space_group": "R-3m", "cell": {"a": 2.971, "c": 17.187}, "sites": [["Cu", "3a", 0, 0, 0], ["Ga", "3b", 0, 0, 0.5], ["O", "6c", 0, 0, 0.1078]]}}, "values": {"volume_Å3_per_atom": 11.63, "density_g_per_cm3": 5.9, "formation_energy_eV_per_atom": -1.18, "band_gap_eV": 0.68, "least_direct_gap_eV": 1.38, "magnetic_order": "none"}, "notes_on_the_results": {"notes": ["Relaxed CuGaO₂: space group R-3m, 4 atoms in the primitive cell, 11.63 Å³ per atom, 5.90 g/cm³", "Neighbours: Cu has 2 O at 1.88 Å (180° apart). Ga has 6 O at 2.03 Å [GaO₆ octahedron, angles 83 to 97°]. O has 1 Cu at 1.88 Å and 3 Ga at 2.03 Å. The shortest Cu–Cu distance is 3.04 Å, Ga–Ga 3.04 Å and Cu–Ga 3.39 Å.", "Formation energy: −1.180 eV per atom, from fcc Cu (space group Fm-3m), α-Ga (space group Cmce) and O₂ molecules.", "Magnetism: no moments. No lower state came from starting with parallel or opposed spins.", "Band gap (revPBE): 0.68 eV, indirect, from a point near k = (0.13, 0.43, 1) to Γ. The least direct gap is 1.38 eV, at Γ. Here k is in the reciprocal axes of the conventional cell."]}, "run_times": {"this_calculation": ["The learned potential PET-MAD, first guess at the structure, which DFT may not use (4 atoms): 10 s on 4 vCPUs (AMD EPYC).", "revPBE single point, 4 runs: from 2 s (4 atoms, 864 k-points) to 14 s (8 atoms, 128 k-points, spin-polarised, light settings) on 4 vCPUs, summing to 24 s.", "revPBE relaxation (4 atoms, 400 k-points, 8 steps): 22 s on 4 vCPUs (Intel Xeon).", "revPBE single point with band energies, 2 runs (4 atoms, 500 k-points): 2 s (bands at 14 k-points) and 6 s (bands at 268 k-points) on 4 vCPUs.", "Together these used 4.3 vCPU-minutes."]}}